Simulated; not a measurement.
{"series": "Responses to fields and strains: Fluorite oxides with 2 La on cation sites and 1 anion vacancy, in a cell of 32 formula units, as a (001) film at 0% strain", "what_changes": "the host", "about": "These values are gathered from the members' own records, and the series may have further members that aren't given here. A pair of members is compared in the methods that have both. The methods disagree on it if two put it in opposite orders, each by more than any stated margin, and it's otherwise too close to tell if one is within that margin. Signs are counted likewise. A percentage is null where the mean size is within the margin. Agreement between methods doesn't show that they're right.", "quantities": [{"quantity": "the polar phase's static permittivity normal to the film", "methods_and_checks": ["DFT, for one domain at 0 K, from structures that the learned potential PET-MAD proposed. Each functional has its own relaxations. Against measurements, the static permittivity of stress-free cells in r²SCAN+rVV10 had errors of −31 to +145% (8 values) in HfO2 and its alloys and −11 to +27% (6 values) in ZrO2 and its alloys."], "members": [{"member": "Hf0.5Zr0.5O2", "r²SCAN+rVV10": 25.6, "r²SCAN": 26.4, "PBEsol": 26.5, "LDA": 25.0}, {"member": "HfO2", "r²SCAN+rVV10": 23.0, "r²SCAN": 23.8, "PBEsol": 24.0, "LDA": 22.6}, {"member": "ZrO2", "r²SCAN+rVV10": 28.9, "r²SCAN": 29.8, "PBEsol": 29.8, "LDA": 28.1}], "agreement": {"margin": 0.3, "all methods": {"on_each_member's_sign": {"agree": 3, "disagree": 0}, "on_each_pair's_order": {"agree": 3, "disagree": 0}}, "r²SCAN against r²SCAN+rVV10": {"on_each_member's_sign": {"agree": 3, "disagree": 0}, "on_each_pair's_order": {"agree": 3, "disagree": 0}, "mean_difference": 0.833, "mean_absolute_difference_as_percent_of_the_mean_size": 3.2, "mean_absolute_difference_in_changes_between_members_as_percent_of_their_mean_size": 1.7}, "PBEsol against r²SCAN+rVV10": {"on_each_member's_sign": {"agree": 3, "disagree": 0}, "on_each_pair's_order": {"agree": 3, "disagree": 0}, "mean_difference": 0.933, "mean_absolute_difference_as_percent_of_the_mean_size": 3.6, "mean_absolute_difference_in_changes_between_members_as_percent_of_their_mean_size": 1.7}, "LDA against r²SCAN+rVV10": {"on_each_member's_sign": {"agree": 3, "disagree": 0}, "on_each_pair's_order": {"agree": 3, "disagree": 0}, "mean_difference": -0.6, "mean_absolute_difference_as_percent_of_the_mean_size": 2.3, "mean_absolute_difference_in_changes_between_members_as_percent_of_their_mean_size": 6.8}}}, {"quantity": "the polar phase's e33, in C/m²", "methods_and_checks": ["DFT, for one domain at 0 K, from structures that the learned potential PET-MAD proposed. Each functional has its own relaxations. Signs are for an axis along the polarisation, as counted from the fluorite structure. This quantity wasn't checked against measurements in HfO2 or ZrO2."], "members": [{"member": "Hf0.5Zr0.5O2", "r²SCAN+rVV10": -1.53, "r²SCAN": -1.39, "PBEsol": -1.46, "LDA": -1.66}, {"member": "HfO2", "r²SCAN+rVV10": -1.45, "r²SCAN": -1.35, "PBEsol": -1.39, "LDA": -1.53}, {"member": "ZrO2", "r²SCAN+rVV10": -1.67, "r²SCAN": -1.48, "PBEsol": -1.57, "LDA": -1.83}], "agreement": {"margin": 0.015, "all methods": {"on_each_member's_sign": {"agree": 3, "disagree": 0}, "on_each_pair's_order": {"agree": 3, "disagree": 0}}, "r²SCAN against r²SCAN+rVV10": {"on_each_member's_sign": {"agree": 3, "disagree": 0}, "on_each_pair's_order": {"agree": 3, "disagree": 0}, "mean_difference": 0.143, "mean_absolute_difference_as_percent_of_the_mean_size": 9.2, "mean_absolute_difference_in_changes_between_members_as_percent_of_their_mean_size": 40.9}, "PBEsol against r²SCAN+rVV10": {"on_each_member's_sign": {"agree": 3, "disagree": 0}, "on_each_pair's_order": {"agree": 3, "disagree": 0}, "mean_difference": 0.0767, "mean_absolute_difference_as_percent_of_the_mean_size": 4.9, "mean_absolute_difference_in_changes_between_members_as_percent_of_their_mean_size": 18.2}, "LDA against r²SCAN+rVV10": {"on_each_member's_sign": {"agree": 3, "disagree": 0}, "on_each_pair's_order": {"agree": 3, "disagree": 0}, "mean_difference": -0.123, "mean_absolute_difference_as_percent_of_the_mean_size": 8.0, "mean_absolute_difference_in_changes_between_members_as_percent_of_their_mean_size": 36.4}}}, {"quantity": "the polar phase's d33 with its plane clamped, in pm/V", "methods_and_checks": ["DFT, for one domain at 0 K, from structures that the learned potential PET-MAD proposed. Each functional has its own relaxations. Signs are for an axis along the polarisation, as counted from the fluorite structure. This quantity wasn't checked against measurements in HfO2 or ZrO2."], "members": [{"member": "Hf0.5Zr0.5O2", "r²SCAN+rVV10": -4.35, "r²SCAN": -3.91, "PBEsol": -4.26, "LDA": -4.7}, {"member": "HfO2", "r²SCAN+rVV10": -3.92, "r²SCAN": -3.63, "PBEsol": -3.91, "LDA": -4.15}, {"member": "ZrO2", "r²SCAN+rVV10": -4.87, "r²SCAN": -4.28, "PBEsol": -4.69, "LDA": -5.29}], "agreement": {"margin": 0.05, "all methods": {"on_each_member's_sign": {"agree": 3, "disagree": 0}, "on_each_pair's_order": {"agree": 3, "disagree": 0}}, "r²SCAN against r²SCAN+rVV10": {"on_each_member's_sign": {"agree": 3, "disagree": 0}, "on_each_pair's_order": {"agree": 3, "disagree": 0}, "mean_difference": 0.44, "mean_absolute_difference_as_percent_of_the_mean_size": 10.0, "mean_absolute_difference_in_changes_between_members_as_percent_of_their_mean_size": 31.6}, "PBEsol against r²SCAN+rVV10": {"on_each_member's_sign": {"agree": 3, "disagree": 0}, "on_each_pair's_order": {"agree": 3, "disagree": 0}, "mean_difference": 0.0933, "mean_absolute_difference_as_percent_of_the_mean_size": 2.1, "mean_absolute_difference_in_changes_between_members_as_percent_of_their_mean_size": 17.9}, "LDA against r²SCAN+rVV10": {"on_each_member's_sign": {"agree": 3, "disagree": 0}, "on_each_pair's_order": {"agree": 3, "disagree": 0}, "mean_difference": -0.333, "mean_absolute_difference_as_percent_of_the_mean_size": 7.6, "mean_absolute_difference_in_changes_between_members_as_percent_of_their_mean_size": 20.0}}}, {"quantity": "the monoclinic phase's static permittivity normal to the film, with its long axis (when stress-free) along the film's normal and its twofold axis in the film's plane", "methods_and_checks": ["DFT, for one domain at 0 K, from structures that the learned potential PET-MAD proposed. Each functional has its own relaxations. Against measurements, the static permittivity of stress-free cells in r²SCAN+rVV10 had errors of −31 to +145% (8 values) in HfO2 and its alloys and −11 to +27% (6 values) in ZrO2 and its alloys."], "members": [{"member": "Hf0.5Zr0.5O2", "r²SCAN+rVV10": 16.5, "r²SCAN": 16.9, "PBEsol": 17.0, "LDA": 16.1}, {"member": "HfO2", "r²SCAN+rVV10": 15.6, "r²SCAN": 16.0, "PBEsol": 16.2, "LDA": 15.3}, {"member": "ZrO2", "r²SCAN+rVV10": 17.5, "r²SCAN": 17.8, "PBEsol": 17.9, "LDA": 16.9}], "agreement": {"margin": 0.2, "all methods": {"on_each_member's_sign": {"agree": 3, "disagree": 0}, "on_each_pair's_order": {"agree": 3, "disagree": 0}}, "r²SCAN against r²SCAN+rVV10": {"on_each_member's_sign": {"agree": 3, "disagree": 0}, "on_each_pair's_order": {"agree": 3, "disagree": 0}, "mean_difference": 0.367, "mean_absolute_difference_as_percent_of_the_mean_size": 2.2, "mean_absolute_difference_in_changes_between_members_as_percent_of_their_mean_size": 5.3}, "PBEsol against r²SCAN+rVV10": {"on_each_member's_sign": {"agree": 3, "disagree": 0}, "on_each_pair's_order": {"agree": 3, "disagree": 0}, "mean_difference": 0.5, "mean_absolute_difference_as_percent_of_the_mean_size": 3.0, "mean_absolute_difference_in_changes_between_members_as_percent_of_their_mean_size": 10.5}, "LDA against r²SCAN+rVV10": {"on_each_member's_sign": {"agree": 3, "disagree": 0}, "on_each_pair's_order": {"agree": 3, "disagree": 0}, "mean_difference": -0.433, "mean_absolute_difference_as_percent_of_the_mean_size": 2.6, "mean_absolute_difference_in_changes_between_members_as_percent_of_their_mean_size": 15.8}}}]}